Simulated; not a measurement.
{"formula": "Sr2Rh2P", "space_group": "C2/c", "property": "plasma frequency and Fermi velocity", "method": {"name": "r²SCAN", "program": "The DFT code and BoltzTraP2 26.3.1", "known_error": "In our tests on 28 metals, its plasma frequencies missed the measured ones by 13% in the median and were mostly too high, most of all in the magnets Fe and FeSn, at 1.7 and 2.6 times the measured."}, "caution": "Some of these results are doubtful; see the notes after them.", "values": {"plasma_frequency_eV": null, "rms_fermi_velocity_1e5_m_per_s": null, "resistivity_times_mean_free_path_1e-16_ohm_m2": null}, "structure": {"cell": {"a": 10.005, "b": 6.044, "c": 7.434, "beta": 101.54}, "sites": [["Sr", "8f", 0.1515, 0.1255, 0.1455], ["Rh", "8f", 0.1151, 0.3716, 0.5084], ["P", "4e", 0, 0.5759, 0.25]], "relaxed_in": "r²SCAN", "starting_structure": "a calculated one from the Alexandria database"}, "ground_state": {"method": "r²SCAN", "program": "dft", "energy_above_hull_meV_per_atom": 36, "magnetic_order": "none"}, "notes_on_the_results": {"notes": ["The sums over the Fermi surface are at 300 K, without spin–orbit coupling. The plasma frequency is Drude's, unscreened. All electrons are taken to have one mean free path λ, which isn't calculated. Correlations that make electrons heavier are left out. The figures below failed a check, so they are only a guide, and aren't given as values.", "The plasma frequency is 2.11 eV at 6° from c, 1.22 at 6° from the normal to the bc plane and 0.94 along b, with a root mean square of 1.51. The root-mean-square velocity is 4.40 × 10⁵ m/s. On their own k-mesh, these sums have 0.099 states per eV and atom at the Fermi level.", "The resistivity times λ is 59.5 × 10⁻¹⁶ Ω m² at 4° from c, 131 at 4° from the normal to the bc plane and 207 along b, with a harmonic mean of 103.", "These figures aren't quite converged: between the two densest k-meshes that were used, the lowest, the middle and the highest plasma frequency differ by 0.03, 0.03 and 0.14 eV, and their root mean square by 5%.", "These figures fail our check of the slopes at some points, where the interpolated ones are about 8% too shallow."]}, "run_times": {"this_property": ["r²SCAN single point with band energies, 25 runs (10 atoms, 192 k-points): from 9 s (bands at 114 k-points) to 42 s (bands at 1,388 k-points) on 16 vCPUs (AMD EPYC), summing to 13 min.", "BoltzTraP2, band interpolation and Boltzmann transport, 4 runs (10 atoms): from 3 s (5 bands, 114 irreducible k-points) to 18 s (4 bands, 1,904 irreducible k-points) on 4 vCPUs (AMD EPYC), summing to 29 s.", "BoltzTraP2, band interpolation and Boltzmann transport, 2 runs (10 atoms, 5 bands): 78 s (5,553 irreducible k-points) and 19 min (16,502 irreducible k-points) on 32 vCPUs.", "Together these used 14 vCPU-hours."]}}